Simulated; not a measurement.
{"formula": "C4H2O3", "space_group": "P2_12_12_1", "property": "band gap", "method": {"name": "HSE06, without phonons or spin–orbit coupling, but for the values that name the coupling", "program": "dft", "known_error": "In our tests on crystals of molecules or rare-gas atoms, HSE06's gap was 2 to 4.6 eV narrower than our G₀W₀'s and 3.8 narrower than one measured band gap, though 0.3 above one edge of absorption."}, "notes": ["HSE06's band edges were sought on its k-mesh, at points where the ground state's bands lie at or near their edges, and where its own levels pointed to a narrower gap. So a place that symmetry doesn't fix is usually taken from those bands, and is only rough.", "Coordinates of k are in the reciprocal axes of the conventional cell."], "values": {"band_gap_eV": 4.33, "gap_type": "indirect", "valence_top_at": "Γ", "conduction_bottom_at": "near k = (0, 0.4, 0)", "least_direct_gap_eV": 4.4, "least_direct_gap_at": "near k = (0.05, 0.27, 0)", "band_gap_with_spin_orbit_eV": 4.33}, "structure": {"cell": {"a": 5.231, "b": 6.825, "c": 10.91}, "sites": [["C", "4a", 0.0573, 0.0499, 0.4762], ["C", "4a", 0.1222, 0.9403, 0.8359], ["C", "4a", 0.162, 0.1822, 0.2952], ["C", "4a", 0.1841, 0.019, 0.9436], ["H", "4a", 0.0491, 0.4562, 0.7179], ["H", "4a", 0.076, 0.1161, 1.0019], ["O", "4a", 0.0269, 0.6755, 0.1154], ["O", "4a", 0.0751, 0.514, 0.937], ["O", "4a", 0.1332, 0.2759, 0.2034]], "relaxed_in": "r²SCAN+rVV10", "starting_structure": "a measured one from the Crystallography Open Database"}, "ground_state": {"method": "r²SCAN+rVV10", "program": "dft", "energy_above_hull_meV_per_atom": 284, "band_gap_eV": 3.03, "magnetic_order": "none"}, "notes_on_the_results": {"notes": ["Spin–orbit coupling doesn't change the gap in r²SCAN on this structure, and so is taken not to change HSE06's.", "The remaining notes are on the crystal's structure and ground state.", "Its volume ends 6% smaller than in the measured structure from which it began. The calculation leaves out thermal and zero-point expansion."]}, "run_times": {"this_property": ["HSE06 single point with band energies (36 atoms, 18 k-points, bands at 2 k-points): 53 s on 16 vCPUs (AMD EPYC).", "r²SCAN single point (36 atoms, 36 k-points): 16 s on 4 vCPUs (AMD EPYC).", "r²SCAN single point (36 atoms, 108 k-points): 7 s on 16 vCPUs (AMD EPYC).", "r²SCAN single point with band energies, 3 runs (36 atoms, 36 k-points): from 7 s (bands at 13 k-points) to 18 s (bands at 64 k-points) on 16 vCPUs (AMD EPYC), summing to 41 s.", "r²SCAN+SOC single point with band energies (36 atoms, 36 k-points, with a search for the band edges): 8.9 min on 16 vCPUs (Intel Xeon).", "Together these used 2.8 vCPU-hours.", "Of these, the runs added for a study of the band edges with spin–orbit coupling used 2.6 vCPU-hours."]}}